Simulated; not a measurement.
{"formula": "KCu4Cl7", "space_group": "Pmn2_1", "property": "electric field gradients and quadrupole couplings", "method": {"name": "r²SCAN+U+rVV10 (U = 3 eV on Cu)", "program": "dft", "known_error": "In our tests on 74 crystals, none a known magnet or with a U, 83 quadrupole couplings lay typically 10% from the measured ones, but small ones can be far off, and in four salts with nearly degenerate d orbitals Fe's Mössbauer splittings were mostly 1.6 to 3 times too large."}, "notes": ["The gradients are for atoms at rest. Vzz is the tensor's principal value of largest size. A coupling is the size of eQVzz/h, for the isotope's tabulated quadrupole moment Q (Stone, IAEA, INDC(NDS)-0833, 2021). A site's number counts its element's sites in the structure's order.", "The gradients are those of the magnetic state, whose order, uneven filling of the orbitals or slight distortion can give a site a gradient or an asymmetry that the structure's symmetry forbids. Where it makes a site's atoms differ, the largest is given. An NQR line leaves out the hyperfine field of that order, which would split it.", "The remaining notes are on the crystal's structure and ground state.", "r²SCAN+U+rVV10 can choose the wrong magnetic order, or give one to a crystal that really has none."], "caution": "Some of these results are doubtful; see the notes after them.", "values": {"sites": {"K": {"Vzz_1e21_V_per_m2": -0.35, "asymmetry": 0.44, "isotope": "39K", "quadrupole_coupling_size_MHz": 0.516, "highest_NQR_line_MHz": 0.266}, "Cu1": {"Vzz_1e21_V_per_m2": -7.89, "asymmetry": 0.42, "Vzz_axis": "at 72° to its shortest bond (to Cl)", "isotope": "63Cu", "quadrupole_coupling_size_MHz": 42.0, "highest_NQR_line_MHz": 21.6}, "Cu2": {"Vzz_1e21_V_per_m2": -7.48, "asymmetry": 0.31, "Vzz_axis": "at 68° to its shortest bond (to Cl)", "isotope": "63Cu", "quadrupole_coupling_size_MHz": 39.8, "highest_NQR_line_MHz": 20.2}, "Cl1": {"Vzz_1e21_V_per_m2": -13.0, "asymmetry": 0.59, "isotope": "35Cl", "quadrupole_coupling_size_MHz": 25.7, "highest_NQR_line_MHz": 13.6}, "Cl2": {"Vzz_1e21_V_per_m2": 9.81, "asymmetry": 1.0, "isotope": "35Cl", "quadrupole_coupling_size_MHz": 19.4, "highest_NQR_line_MHz": 11.2}, "Cl3": {"Vzz_1e21_V_per_m2": -8.12, "asymmetry": 0.95, "isotope": "35Cl", "quadrupole_coupling_size_MHz": 16.0, "highest_NQR_line_MHz": 9.16}, "Cl4": {"Vzz_1e21_V_per_m2": -7.37, "asymmetry": 0.54, "isotope": "35Cl", "quadrupole_coupling_size_MHz": 14.6, "highest_NQR_line_MHz": 7.63}}}, "structure": {"cell": {"a": 15.441, "b": 5.942, "c": 5.892}, "sites": [["K", "2a", 0, 0.1824, 0], ["Cu", "4b", 0.1221, 0.647, 0.395], ["Cu", "4b", 0.2521, 0.8206, 0.9329], ["Cl", "2a", 0, 0.8115, 0.5151], ["Cl", "4b", 0.1147, 0.2909, 0.514], ["Cl", "4b", 0.1165, 0.7188, 0.0129], ["Cl", "4b", 0.2529, 0.8008, 0.5251]], "relaxed_in": "r²SCAN+U+rVV10 (U = 3 eV on Cu)", "starting_structure": "a calculated one from the Alexandria database"}, "ground_state": {"method": "r²SCAN+U+rVV10", "program": "dft", "energy_above_hull_meV_per_atom": 33, "magnetic_order": "ferromagnetic", "kind_of_order_is_decided_in_this_method": false}, "notes_on_the_results": {"notes": ["By Löwdin's projections, Cu1's d orbitals hold 9.66 electrons, and dxy + dx²−y² − (dxz + dyz)/2 − dz² is −0.26, with z along the axis of Vzz; Cu2's d orbitals hold 9.64 electrons, and dxy + dx²−y² − (dxz + dyz)/2 − dz² is −0.27, with z along the axis of Vzz. These counts move charge from anions to cations, so they compare only between sites with like neighbours, and to about 0.03 electron. A positive imbalance makes Vzz more positive, but uneven p orbitals, which aren't counted, often outweigh it.", "At K, Cl1, Cl2, Cl3 and Cl4, a coarser mesh of k-points may change the gradient by up to a quarter, or by 0.04 × 10²¹ V/m² where it is small.", "Where the asymmetry is near 1, Vzz's sign and axis say little.", "The remaining notes are on the crystal's structure and ground state.", "The crystal's relaxation moved far from the starting structure.", "The magnetic order is undecided, since the lowest states are too close to rank with confidence.", "The electrons with a U may settle in several states, and this is the lowest that a search found in this cell.", "The crystal comes out as a metal with its U, which suits insulators: a U favours moments, and an order of charges or orbitals that would open a gap can be missed."]}, "run_times": {"this_property": ["r²SCAN+U+rVV10 single point with electric field gradients, 2 runs (24 atoms, spin-polarised): 4.3 min (196 k-points) and 5.8 min (336 k-points) on 16 vCPUs (Intel Xeon).", "r²SCAN+U+rVV10 single point (24 atoms, 196 k-points, spin-polarised): 5.8 min on 16 vCPUs (Intel Xeon).", "Together these used 4.2 vCPU-hours."]}}